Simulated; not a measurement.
{"formula": "SrTaO2N", "space_group": "Pc", "property": "spin–orbit splittings at the band edges", "method": {"name": "r²SCAN with spin–orbit coupling", "program": "dft", "known_error": "In our tests on 11 semiconductors with no atom heavier than tellurium, r²SCAN's split-off energies were typically 5% under the measured ones (in Carrier and Wei, arXiv:cond-mat/0403409), while its gaps are usually too narrow, and its spin splittings have had only one test against measurement (Sakano et al., arXiv:1205.3005)."}, "notes": ["The bands, and so the gap, were made self-consistent with spin–orbit coupling, with no atom moved.", "Coordinates of k are in the reciprocal axes of the conventional cell.", "The remaining notes are on the crystal's structure and ground state.", "The gap in r²SCAN is typically 20 to 30% too narrow, by our tests."], "structure": {"cell": {"a": 5.704, "b": 5.686, "c": 9.918, "beta": 125.02}, "sites": [["Sr", "2a", 0, 0.2484, 0], ["Sr", "2a", 0.4968, 0.2577, 0.5016], ["Ta", "2a", 0.2516, 0.247, 0.7593], ["Ta", "2a", 0.7492, 0.2397, 0.2433], ["O", "2a", 0.4336, 0.4894, 0.2137], ["O", "2a", 0.4649, 0.0116, 0.7166], ["O", "2a", 0.9248, 0.2599, 0.4855], ["O", "2a", 0.982, 0.485, 0.7604], ["N", "2a", 0.0066, 0.0117, 0.2575], ["N", "2a", 0.5152, 0.2583, 0.9908]], "relaxed_in": "r²SCAN", "starting_structure": "a calculated one from the Alexandria database"}, "values": {"r²SCAN_gap_without_the_coupling_eV": 1.96, "r²SCAN_gap_with_the_coupling_eV": 1.91, "valence_top_at": "Γ", "conduction_bottom_at": "near k = (0.01, 0, 0.01)", "valence_spin_splitting_meV": 0, "valence_spin_splitting_coefficient_α_eV_Å": 0.09, "conduction_spin_splitting_meV": 7, "conduction_spin_splitting_coefficient_α_eV_Å": 0.23}, "measured": ["Measured on SrTaO2N (I4/mcm): band gap 2.1 eV.", "Measured on SrTaO2N (tetragonal perovskite, I4/mcm): band gap 2.1 eV (powder, diffuse reflectance).", "Measured on SrTaO2N (perovskite, I4/mcm): optical gap 2.1 eV (powder, from absorption onset wavelength, diffuse reflectance)."], "ground_state": {"method": "r²SCAN", "program": "dft", "energy_above_hull_meV_per_atom": 0, "magnetic_order": "none"}, "notes_on_the_results": {"notes": ["Without the coupling, neither edge is a threefold level that lies clear of the other bands, so no split-off energy is given.", "Spins at the valence edge: the band's two branches lie within 1 meV of each other. Near Γ they part by 2αk, with a linear coefficient α of 0.09 eV Å along [0 1 0], under 0.05 roughly along [3 0 2], and next to nothing at right angles to both. The spins turn the opposite way to k as k goes round the point, in Dresselhaus's pattern. Their component along any one axis makes up at most 79% of their squared length, with each direction of k weighted by its splitting squared. Rashba's pattern makes up 10% of the spins' squared length, with the same weights.", "Spins at the conduction edge: the band's two branches lie 7.3 meV apart. The edge lies 0.020 Å⁻¹ from Γ, where time reversal makes them meet, and 1.5 meV lower than the band there. Near Γ they part by 2αk, with a linear coefficient α of 0.23 eV Å across [1 0 3] and next to nothing along it. The spins turn the opposite way to k as k goes round the point, in Dresselhaus's pattern. Their component along any one axis makes up at most 54% of their squared length, with each direction of k weighted by its splitting squared. Rashba's pattern makes up 8% of the spins' squared length, with the same weights."]}, "run_times": {"this_property": ["r²SCAN+SOC single point with band energies (20 atoms, 36 k-points, with a search for the band edges over many further k-points): 2.5 min on 16 vCPUs (Intel Xeon)."]}}